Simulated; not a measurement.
{"material": "Pb(111) on NaF(001) (rock salt structure)", "family": "metal films on oxides and halides", "design": {"metal": "Pb(111)", "substrate": "NaF(001)"}, "interface": "Pb(111) on NaF(001) (rock salt structure)", "metal_structure": "fcc", "model": "A clean film on a clean face, at 0 K. It is strained to a common cell with at least six of its atoms to a layer, and never to a smaller one or a multiple of that, even where the two lattices match, so it usually meets the face at many different sites. The work of adhesion is the work to part them, or twice the metal's surface energy if that is less. The contact angle follows from it by the Young–Dupré equation.", "method": "r²SCAN+rVV10 with PAW, in the DFT code. The learned potential PET-MAD searched for the face's reconstruction and the film's placing, and DFT relaxed the lowest that it found, with the ceramic's lower half held and the film's outer layers rigid. There is no dipole correction. Each material's crystal, the ceramic's surface energy and the metal's were calculated once beforehand, and aren't among this design's timed runs. The crystals are from the DFT code, and a surface energy whose method isn't given above is from the DFT code.", "check_against_measurements": {"summary": "The work of adhesion was compared with published wetting, mostly read at second hand (Harding 1970, Ogino 1973, Li 1992, Gladkikh 2015, and others). Nearly all is of liquid drops, whose works were divided by 0.78, the median ratio of the liquids' measured tensions to the calculated surface energies. On 46 pairs, changes were 0.73 J/m² off, against 0.84 for predicting none, but changes of substrate alone were no better than predicting none, and Fe, Co and Ni on silica came out about 1 J/m² too low. So the least change is supported only for a change of metal. A single contact angle, fitted to all pairs, does better, at 0.60. Pairs that reacted in the laboratory were left out, though some are allowed here, such as Ti on MgO. The angle was not scored, and the height and the barrier are unchecked. Three pairs that were found later, on Y₂O₃ and BaTiO₃, were missed by 0.4 to 0.6 J/m², and leave those figures nearly as they are. Only 16 of the listed crystals were compared, so the rest are unchecked, as are films of Sb, Bi and compounds.", "properties": {"work of adhesion": {"bar": "missed, with an error in a change of 0.73 J/m² where at most 0.45 was allowed, and 73% of signs right where 80% were needed", "least_change_taken_as_resolved": "0.8 J/m²"}}, "failed": {"a work of adhesion's change between two substrates": "an error in a change of 0.68 J/m², against a bar of 0.45 and 0.60 for predicting no change"}}, "known_limit": "The work to part is the strained film's, while the metal's surface energy is the unstrained one. The contact angle, the cap on the work of adhesion and any interface energy therefore mix the two, and may be biased where the strain changes the film's area by over 5%, as it does in this cell. The size of that bias wasn't calculated.", "work_of_adhesion_J_per_m2": 0.27, "work_to_part_J_per_m2": 0.27, "work_to_part_before_sides_relax_J_per_m2": 0.27, "work_to_part_by_PET_MAD_J_per_m2": 0.14, "given_back_as_sides_relax_J_per_m2": {"film": 0.0, "ceramic": 0.0}, "contact_angle_degrees": null, "metal_surface_energy_J_per_m2": 0.47, "ceramic_surface_energy_mean_of_both_faces_J_per_m2": 0.44, "first_layer_above_highest_ceramic_atom_angstrom": 3.19, "first_layer_to_nearest_ceramic_atom": {"Pb–F": {"least_angstrom": 3.17, "mean_angstrom": 3.32, "film_atoms": 11, "film_atoms_near_the_least": 10, "near_means_within_angstrom": 0.35}, "Pb–Na": {"least_angstrom": 3.61, "mean_angstrom": 3.71, "film_atoms": 11, "film_atoms_near_the_least": 11, "near_means_within_angstrom": 0.35}}, "in_the_top_angstrom_of_a_cell_of_the_bare_face": "1 F and 1 Na", "area_angstrom2": 125.3, "film_principal_strains": [0.0654, 0.0065], "angle_as_laid_between_film_shortest_in_plane_bond_and_face_shortest_repeat_degrees": 0.0, "k_mesh": [4, 2, 1], "electron_barrier_with_HSE06_edges_eV": 3.77, "ceramic_HSE06_gap_on_its_mesh_eV": 8.72, "barrier_range_over_the_middle_atoms_eV": 0.05, "barrier_definition": "The bulk's HSE06 conduction edge, lined up on the electrostatic potential at the slab's middle atoms, less the slab's r²SCAN+rVV10 Fermi level. The range is the span of those atoms' line-ups. That span is between single sites of a thin, relaxed slab, and isn't the mean's error. In 173 test designs the innermost atoms alone moved the mean by at most about 0.25 eV.", "structure_relaxed_by_PET_MAD": {"cell_angstrom": [[-6.464, 0.0, 0.0], [-3.232, -19.392, 0.0], [0.0, 0.0, 29.641]], "elements": ["F", "F", "F", "F", "F", "F", "F", "F", "F", "F", "F", "F", "Na", "Na", "Na", "Na", "Na", "Na", "Na", "Na", "Na", "Na", "Na", "Na", "F", "F", "F", "F", "F", "F", "F", "F", "F", "F", "F", "F", "Na", "Na", "Na", "Na", "Na", "Na", "Na", "Na", "Na", "Na", "Na", "Na", "F", "F", "F", "F", "F", "F", "F", "F", "F", "F", "F", "F", "Na", "Na", "Na", "Na", "Na", "Na", "Na", "Na", "Na", "Na", "Na", "Na", "F", "F", "F", "F", "F", "F", "F", "F", "F", "F", "F", "F", "Na", "Na", "Na", "Na", "Na", "Na", "Na", "Na", "Na", "Na", "Na", "Na", "Pb", "Pb", "Pb", "Pb", "Pb", "Pb", "Pb", "Pb", "Pb", "Pb", "Pb", "Pb", "Pb", "Pb", "Pb", "Pb", "Pb", "Pb", "Pb", "Pb", "Pb", "Pb", "Pb", "Pb", "Pb", "Pb", "Pb", "Pb", "Pb", "Pb", "Pb", "Pb", "Pb", "Pb", "Pb", "Pb", "Pb", "Pb", "Pb", "Pb", "Pb", "Pb", "Pb", "Pb"], "positions_angstrom": [[-4.846, -14.547, 5.5], [-4.846, -11.315, 5.5], [-4.846, -8.083, 5.5], [-4.846, -4.851, 5.5], [-4.846, -1.619, 5.5], [-8.078, -14.547, 5.5], [-8.078, -11.315, 5.5], [-1.614, -8.083, 5.5], [-1.614, -4.851, 5.5], [-1.614, -1.619, 5.5], [-4.846, -17.779, 5.5], [-8.078, -17.779, 5.5], [-6.463, -16.163, 5.533], [-6.463, -12.931, 5.533], [-6.463, -9.699, 5.533], [-6.463, -6.467, 5.533], [-6.463, -3.235, 5.533], [-3.231, -16.163, 5.533], [-3.231, -12.931, 5.533], [-3.231, -9.699, 5.533], [-3.231, -6.467, 5.533], [-3.231, -3.235, 5.533], [-3.231, -0.004, 5.533], [-6.463, -0.004, 5.533], [-6.464, -16.16, 7.819], [-6.464, -12.928, 7.819], [-6.464, -9.696, 7.819], [-6.464, -6.464, 7.819], [-6.464, -3.232, 7.819], [-3.232, -16.16, 7.819], [-3.232, -12.928, 7.819], [-3.232, -9.696, 7.819], [-3.232, -6.464, 7.819], [-3.232, -3.232, 7.819], [-3.232, 0.0, 7.819], [0.0, 0.0, 7.819], [-4.848, -14.544, 7.819], [-4.848, -11.312, 7.819], [-4.848, -8.08, 7.819], [-4.848, -4.848, 7.819], [-4.848, -1.616, 7.819], [-8.08, -14.544, 7.819], [-8.08, -11.312, 7.819], [-1.616, -8.08, 7.819], [-1.616, -4.848, 7.819], [-1.616, -1.616, 7.819], [-4.848, -17.776, 7.819], [-8.08, -17.776, 7.819], [-4.849, -14.539, 10.151], [-4.842, -11.309, 10.156], [-4.837, -8.079, 10.152], [-4.836, -4.847, 10.144], [-4.837, -1.614, 10.138], [-8.068, -14.54, 10.149], [-8.071, -11.309, 10.156], [-1.614, -8.079, 10.154], [-1.62, -4.847, 10.146], [-1.624, -1.614, 10.141], [-4.855, -17.772, 10.142], [-8.068, -17.772, 10.139], [-6.46, -16.159, 10.117], [-6.458, -12.925, 10.121], [-6.458, -9.69, 10.121], [-6.46, -6.456, 10.117], [-6.464, -3.227, 10.11], [-3.23, -16.162, 10.112], [-3.226, -12.931, 10.121], [-3.225, -9.696, 10.122], [-3.227, -6.461, 10.12], [-3.23, -3.228, 10.117], [-3.231, 0.001, 10.116], [-0.001, 0.0, 10.109], [-6.457, -16.157, 12.514], [-6.448, -12.919, 12.507], [-6.447, -9.68, 12.483], [-6.452, -6.447, 12.443], [-6.462, -3.222, 12.41], [-3.225, -16.165, 12.423], [-3.216, -12.936, 12.47], [-3.215, -9.699, 12.5], [-3.221, -6.458, 12.514], [-3.231, -3.224, 12.514], [-6.466, -19.387, 12.512], [-9.695, -19.389, 12.406], [-4.829, -14.549, 12.428], [-4.831, -11.307, 12.43], [-4.838, -8.065, 12.424], [-4.852, -4.829, 12.415], [-4.861, -1.608, 12.408], [-8.075, -14.552, 12.42], [-8.064, -11.312, 12.429], [-1.598, -8.069, 12.43], [-1.6, -4.833, 12.422], [-1.605, -1.608, 12.417], [-4.835, -17.778, 12.417], [-8.088, -17.779, 12.406], [-9.592, -13.841, 15.688], [-12.887, -12.43, 15.621], [-9.644, -10.322, 15.64], [-9.568, -17.418, 15.742], [-12.964, -15.892, 15.603], [-9.573, -21.14, 15.764], [-13.087, -19.337, 15.619], [-16.029, -24.776, 15.716], [-13.038, -22.79, 15.616], [-16.076, -28.327, 15.659], [-12.925, -26.24, 15.61], [-11.731, -14.099, 18.318], [-8.497, -12.188, 18.335], [-11.732, -10.594, 18.329], [-11.744, -17.598, 18.305], [-8.516, -15.712, 18.358], [-11.747, -21.082, 18.305], [-15.038, -19.298, 18.365], [-11.734, -24.575, 18.311], [-15.013, -22.919, 18.369], [-11.726, -28.074, 18.322], [-14.971, -26.472, 18.346], [-13.704, -14.031, 21.28], [-10.472, -12.268, 21.28], [-7.24, -10.505, 21.28], [-13.704, -17.557, 21.28], [-10.472, -15.794, 21.28], [-13.704, -21.082, 21.28], [-10.472, -19.32, 21.28], [-13.704, -24.608, 21.28], [-10.472, -22.845, 21.28], [-13.704, -28.134, 21.28], [-10.472, -26.371, 21.28], [-9.395, -14.031, 24.141], [-12.627, -12.268, 24.141], [-9.395, -10.505, 24.141], [-9.395, -17.557, 24.141], [-12.627, -15.794, 24.141], [-9.395, -21.083, 24.141], [-12.627, -19.32, 24.141], [-15.859, -24.608, 24.141], [-12.627, -22.845, 24.141], [-15.859, -28.134, 24.141], [-12.627, -26.371, 24.141]]}, "structure_relaxed_by_DFT": {"cell_angstrom": [[-6.464, 0.0, 0.0], [-3.232, -19.392, 0.0], [0.0, 0.0, 29.641]], "elements": ["F", "F", "F", "F", "F", "F", "F", "F", "F", "F", "F", "F", "Na", "Na", "Na", "Na", "Na", "Na", "Na", "Na", "Na", "Na", "Na", "Na", "F", "F", "F", "F", "F", "F", "F", "F", "F", "F", "F", "F", "Na", "Na", "Na", "Na", "Na", "Na", "Na", "Na", "Na", "Na", "Na", "Na", "F", "F", "F", "F", "F", "F", "F", "F", "F", "F", "F", "F", "Na", "Na", "Na", "Na", "Na", "Na", "Na", "Na", "Na", "Na", "Na", "Na", "F", "F", "F", "F", "F", "F", "F", "F", "F", "F", "F", "F", "Na", "Na", "Na", "Na", "Na", "Na", "Na", "Na", "Na", "Na", "Na", "Na", "Pb", "Pb", "Pb", "Pb", "Pb", "Pb", "Pb", "Pb", "Pb", "Pb", "Pb", "Pb", "Pb", "Pb", "Pb", "Pb", "Pb", "Pb", "Pb", "Pb", "Pb", "Pb", "Pb", "Pb", "Pb", "Pb", "Pb", "Pb", "Pb", "Pb", "Pb", "Pb", "Pb", "Pb", "Pb", "Pb", "Pb", "Pb", "Pb", "Pb", "Pb", "Pb", "Pb", "Pb"], "positions_angstrom": [[-4.846, -14.547, 5.5], [-4.846, -11.315, 5.5], [-4.846, -8.083, 5.5], [-4.846, -4.851, 5.5], [-4.846, -1.619, 5.5], [-8.078, -14.547, 5.5], [-8.078, -11.315, 5.5], [-1.614, -8.083, 5.5], [-1.614, -4.851, 5.5], [-1.614, -1.619, 5.5], [-4.846, -17.779, 5.5], [-8.078, -17.779, 5.5], [-6.463, -16.163, 5.533], [-6.463, -12.931, 5.533], [-6.463, -9.699, 5.533], [-6.463, -6.467, 5.533], [-6.463, -3.235, 5.533], [-3.231, -16.163, 5.533], [-3.231, -12.931, 5.533], [-3.231, -9.699, 5.533], [-3.231, -6.467, 5.533], [-3.231, -3.235, 5.533], [-3.231, -0.004, 5.533], [-6.463, -0.004, 5.533], [-6.464, -16.16, 7.819], [-6.464, -12.928, 7.819], [-6.464, -9.696, 7.819], [-6.464, -6.464, 7.819], [-6.464, -3.232, 7.819], [-3.232, -16.16, 7.819], [-3.232, -12.928, 7.819], [-3.232, -9.696, 7.819], [-3.232, -6.464, 7.819], [-3.232, -3.232, 7.819], [-3.232, 0.0, 7.819], [0.0, 0.0, 7.819], [-4.848, -14.544, 7.819], [-4.848, -11.312, 7.819], [-4.848, -8.08, 7.819], [-4.848, -4.848, 7.819], [-4.848, -1.616, 7.819], [-8.08, -14.544, 7.819], [-8.08, -11.312, 7.819], [-1.616, -8.08, 7.819], [-1.616, -4.848, 7.819], [-1.616, -1.616, 7.819], [-4.848, -17.776, 7.819], [-8.08, -17.776, 7.819], [-4.846, -14.544, 10.109], [-4.844, -11.312, 10.109], [-4.842, -8.08, 10.108], [-4.841, -4.848, 10.107], [-4.84, -1.616, 10.107], [-8.074, -14.544, 10.108], [-8.075, -11.312, 10.109], [-1.613, -8.08, 10.109], [-1.615, -4.848, 10.109], [-1.616, -1.616, 10.109], [-4.847, -17.776, 10.108], [-8.073, -17.776, 10.107], [-6.46, -16.159, 10.107], [-6.46, -12.927, 10.106], [-6.46, -9.695, 10.104], [-6.46, -6.463, 10.103], [-6.461, -3.232, 10.102], [-3.228, -16.161, 10.103], [-3.228, -12.929, 10.104], [-3.227, -9.697, 10.106], [-3.227, -6.465, 10.107], [-3.228, -3.233, 10.107], [-3.228, -0.0, 10.106], [0.003, -0.0, 10.102], [-6.456, -16.159, 12.405], [-6.455, -12.926, 12.4], [-6.455, -9.693, 12.393], [-6.456, -6.462, 12.385], [-6.457, -3.231, 12.379], [-3.224, -16.162, 12.382], [-3.223, -12.932, 12.391], [-3.223, -9.699, 12.398], [-3.224, -6.466, 12.404], [-3.225, -3.233, 12.41], [-6.457, -19.392, 12.412], [-9.689, -19.392, 12.378], [-4.837, -14.546, 12.387], [-4.839, -11.313, 12.386], [-4.842, -8.081, 12.384], [-4.844, -4.848, 12.382], [-4.846, -1.616, 12.381], [-8.074, -14.544, 12.384], [-8.072, -11.312, 12.387], [-1.606, -8.079, 12.388], [-1.604, -4.847, 12.388], [-1.604, -1.616, 12.388], [-4.836, -17.777, 12.388], [-8.077, -17.776, 12.382], [-9.67, -13.924, 15.618], [-12.943, -12.346, 15.595], [-9.728, -10.395, 15.603], [-9.644, -17.495, 15.63], [-13.016, -15.835, 15.586], [-9.636, -21.08, 15.633], [-13.055, -19.316, 15.575], [-16.101, -24.66, 15.626], [-13.055, -22.799, 15.575], [-16.12, -28.22, 15.611], [-13.021, -26.287, 15.588], [-11.763, -14.068, 18.257], [-8.534, -12.247, 18.263], [-11.771, -10.546, 18.268], [-11.761, -17.583, 18.249], [-8.547, -15.777, 18.271], [-11.762, -21.094, 18.246], [-15.019, -19.318, 18.274], [-11.759, -24.606, 18.247], [-15.017, -22.862, 18.275], [-11.759, -28.12, 18.253], [-15.012, -26.404, 18.274], [-13.723, -14.039, 21.1], [-10.491, -12.276, 21.1], [-7.259, -10.513, 21.1], [-13.723, -17.564, 21.1], [-10.491, -15.802, 21.1], [-13.723, -21.09, 21.1], [-10.491, -19.327, 21.1], [-13.723, -24.616, 21.1], [-10.491, -22.853, 21.1], [-13.723, -28.142, 21.1], [-10.491, -26.379, 21.1], [-9.414, -14.039, 23.96], [-12.646, -12.276, 23.96], [-9.414, -10.513, 23.96], [-9.414, -17.564, 23.96], [-12.646, -15.802, 23.96], [-9.414, -21.09, 23.96], [-12.646, -19.327, 23.96], [-15.878, -24.616, 23.96], [-12.646, -22.853, 23.96], [-15.878, -28.142, 23.96], [-12.646, -26.379, 23.96]]}, "notes_on_the_results": {"why_null": "Values of contact_angle_degrees that aren't known to be sound are left out."}, "run_times": ["search of a film's placings with PET-MAD (140 atoms): 80 s on 16 vCPUs (AMD EPYC).", "r²SCAN+rVV10 relaxation of a slab, 5 runs (44 to 140 atoms): 43 to 287 s each on 16 vCPUs (AMD EPYC).", "r²SCAN+rVV10 relaxation of a joined cell (140 atoms): 472 s on 16 vCPUs (AMD EPYC).", "r²SCAN+rVV10 relaxation of a bare slab, 2 runs (96 atoms): 130 to 211 s each on 16 vCPUs (Intel Xeon).", "r²SCAN+rVV10 relaxation of a bare film in the DFT code, 2 runs (44 atoms): 127 to 286 s each on 16 vCPUs (AMD EPYC, Intel Xeon).", "r²SCAN+rVV10 single point of a crystal (2 atoms): 7 s on 16 vCPUs (Intel Xeon).", "HSE06 single point of a crystal (2 atoms): 13 s on 16 vCPUs (Intel Xeon).", "r²SCAN+rVV10 single point of a joined cell (140 atoms): 187 s on 16 vCPUs (Intel Xeon)."]}